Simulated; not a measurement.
{"formula": "AgVO2(IO3)2", "space_group": "Pccn", "property": "a calculation that gave no result", "of": "relaxed structure and ground state", "method": {"name": "r²SCAN", "program": "VASP 6.6.1", "in_general": "The crystal is relaxed with density functional theory in VASP, a plane-wave PAW code, using r²SCAN, a meta-GGA functional, with spin. DFT starts from a learned potential's guess (PET-MAD or PET-OMat) where that lies near the starting structure, and from the starting structure too where the guess goes far. A few collinear magnetic orders are tried wherever a moment survives, and the relaxation keeps the starting symmetry unless such an order lowers it. All this is at 0 K, for perfectly ordered crystals, without zero-point energy, spin–orbit coupling, a Hubbard U or long-range dispersion forces. VASP gives the energies, forces and stresses, and our own optimiser moves the atoms and the cell, with the stress corrected for the finite cutoff."}, "notes": ["Its times may leave out other runs that it had begun."], "structure": {"relaxed_in": null, "starting_structure": "a measured one from the Crystallography Open Database", "before_relaxation": {"space_group": "Pccn", "cell": {"a": 10.709, "b": 17.599, "c": 14.286}, "sites": [["Ag", "8e", 0.2408, 0.135, 0.2419], ["Ag", "8e", 0.2472, 0.1305, 0.0127], ["V", "8e", 0.2363, 0.605, 0.2347], ["V", "8e", 0.2375, 0.6113, 0.9906], ["I", "8e", 0.0036, 0.5125, 0.3763], ["I", "8e", 0.014, 0.217, 0.6242], ["I", "8e", 0.0176, 0.7065, 0.6231], ["I", "8e", 0.0403, 0.0181, 0.3755], ["O", "8e", 0.0689, 0.1196, 0.6229], ["O", "8e", 0.0716, 0.1034, 0.1226], ["O", "8e", 0.1015, 0.1341, 0.8796], ["O", "8e", 0.1036, 0.1126, 0.3793], ["O", "8e", 0.107, 0.2466, 0.7253], ["O", "8e", 0.1085, 0.6657, 0.7213], ["O", "8e", 0.1101, 0.2498, 0.0274], ["O", "8e", 0.112, 0.5272, 0.2759], ["O", "8e", 0.1161, 0.5231, 0.4722], ["O", "8e", 0.1189, 0.6729, 0.5283], ["O", "8e", 0.1263, 0.6679, 0.024], ["O", "8e", 0.1288, 0.5194, 0.9771], ["O", "8e", 0.1345, 0.5142, 0.778], ["O", "8e", 0.1404, 0.674, 0.2209], ["O", "8e", 0.242, 0.6294, 0.8755], ["O", "8e", 0.2495, 0.5663, 0.1263]]}}, "notes_on_the_results": {"notes": ["It was stopped before it finished."]}, "run_times": {"this_calculation": ["The learned potential PET-OMat, first guess at the structure, which DFT may not use (192 atoms): 44 s on 4 vCPUs (AMD EPYC).", "VASP, r²SCAN single point, 2 runs (192 atoms, spin-polarised, light settings): 2.3 h (2 k-points) and 5.5 h (4 k-points) on 16 vCPUs (Intel Xeon).", "The learned potential PET-OMat, finite-difference Hessian to precondition DFT's relaxation, 2 runs (192 atoms): 94 to 99 s each on 4 vCPUs (AMD EPYC).", "VASP, r²SCAN relaxation, unfinished, 2 runs (192 atoms): 5.0 h (4 k-points) and 10 h (2 k-points) on 32 vCPUs (AMD EPYC).", "Together these used 606 vCPU-hours."]}}